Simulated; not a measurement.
{"formula": "Ag2In2GeSe6", "space_group": "Cc", "property": "relaxed structure and ground state", "method": {"name": "SCAN", "program": "VASP 6.6.1", "in_general": "The crystal is relaxed with density functional theory in VASP, a plane-wave PAW code, using SCAN, a meta-GGA functional, with spin. DFT starts from a learned potential's guess (PET-MAD or PET-OMat) where that lies near the starting structure, and from the starting structure too where the guess goes far. A few collinear magnetic orders are tried wherever a moment survives, and the relaxation keeps the starting symmetry unless such an order lowers it. All this is at 0 K, for perfectly ordered crystals, without zero-point energy, spin–orbit coupling, a Hubbard U or long-range dispersion forces. VASP gives the energies, forces and stresses, and our own optimiser moves the atoms and the cell, with the stress corrected for the finite cutoff."}, "values": {"volume_Å3_per_atom": 26.6, "density_g_per_cm3": 5.63, "formation_energy_eV_per_atom": -0.415, "band_gap_eV": 0.74, "least_direct_gap_eV": 0.74, "magnetic_order": "none"}, "structure": {"cell": {"a": 12.842, "b": 7.567, "c": 12.781, "beta": 109.53}, "sites": [["Ag", "4a", 0, 0.0926, 0], ["Ag", "4a", 0.2017, 0.2905, 0.661], ["In", "4a", 0.0194, 0.4065, 0.3076], ["In", "4a", 0.3411, 0.0636, 0.0059], ["Ge", "4a", 0.2727, 0.2336, 0.2483], ["Se", "4a", 0.012, 0.2588, 0.491], ["Se", "4a", 0.197, 0.0129, 0.8056], ["Se", "4a", 0.1973, 0.2615, 0.0554], ["Se", "4a", 0.2248, 0.4848, 0.3306], ["Se", "4a", 0.3926, 0.232, 0.6194], ["Se", "4a", 0.4649, 0.2449, 0.2965]], "relaxed_in": "SCAN", "starting_structure": "a measured one from the Crystallography Open Database", "before_relaxation": {"space_group": "Cc", "cell": {"a": 12.692, "b": 7.492, "c": 12.644, "beta": 109.5}, "sites": [["Ag", "4a", 0, 0.089, 0], ["Ag", "4a", 0.2027, 0.2947, 0.6597], ["In", "4a", 0.0205, 0.408, 0.3071], ["In", "4a", 0.3399, 0.0632, 0.0055], ["Ge", "4a", 0.2725, 0.2355, 0.2483], ["Se", "4a", 0.0091, 0.2639, 0.4894], ["Se", "4a", 0.1941, 0.0089, 0.8058], ["Se", "4a", 0.1966, 0.2661, 0.0553], ["Se", "4a", 0.2254, 0.4864, 0.3328], ["Se", "4a", 0.3925, 0.23, 0.62], ["Se", "4a", 0.4647, 0.2465, 0.294]]}}, "measured": ["Measured at an unlisted temperature: a = 12.692 Å, b = 7.492 Å, c = 12.644 Å and β = 109.50° (Krykhovets et al., Journal of Alloys and Compounds, 1999; COD 1509808). The relaxed volume is 3.3% larger. In the measured cell, the relaxed fractional coordinates put every atom within 0.05 Å of its measured place."], "notes_on_the_results": {"notes": ["Relaxed Ag₂In₂GeSe₆: space group Cc, 22 atoms in the primitive cell, 26.60 Å³ per atom, 5.63 g/cm³", "Neighbours: Ag1 has 5 Se (4 at 2.67 to 2.77 and 1 at 3.52 Å) [distorted AgSe₅ trigonal bipyramid; 1 more Se at 3.96 Å]. Ag2 has 4 Se at 2.68 to 2.81 Å [AgSe₄, with angles of 88 to 122°]. In1 and In2 have 4 Se at 2.62 to 2.65 Å [InSe₄, with angles of 90 to 119°]. Ge has 4 Se (1 at 2.33, 2 at 2.34 and 1 at 2.35 Å) [GeSe₄ tetrahedron, angles 105 to 117°]. Se1 and Se5 have 2 In at 2.63 Å and 2 Ag at 2.67 to 2.72 Å. Se2, Se3 and Se6 have 1 Ge at 2.33 to 2.34 Å, 1 In at 2.62 to 2.65 Å and 1 Ag at 2.71 to 2.81 Å. Se4 has 1 Ge at 2.35 Å, 1 In at 2.62 Å and 2 Ag at 2.69 and 3.52 Å. The shortest In–Ge distance is 3.72 Å, Ag–Ge 3.78 Å, In–In 3.95 Å and Ag–Ag 3.97 Å.", "Formation energy: −0.415 eV per atom, from fcc Ag (space group Fm-3m), tetragonal In (space group I4/mmm), Ge (space group Fd-3m) and trigonal Se (space group P3_121).", "Magnetism: no moments survive from a start with parallel spins.", "Band gap (SCAN): 0.74 eV, direct, at Γ."]}, "run_times": {"this_calculation": ["The learned potential PET-MAD, first guess at the structure, which DFT may not use (22 atoms): 12 s on 4 vCPUs (Intel Xeon).", "VASP, SCAN single point, 2 runs (22 atoms): 8.5 min (15 k-points, spin-polarised, light settings) and 11 min (32 k-points) on 16 vCPUs (AMD EPYC).", "The learned potential PET-OMat, finite-difference Hessian to precondition DFT's relaxation (22 atoms): 12 s on 4 vCPUs (Intel Xeon).", "VASP, SCAN relaxation (22 atoms, 18 k-points, 3 steps): 22 min on 16 vCPUs (Intel Xeon).", "VASP, SCAN single point with band energies (22 atoms, 32 k-points, bands at 91 k-points): 65 min on 16 vCPUs (Intel Xeon).", "Together these used 29 vCPU-hours."]}}